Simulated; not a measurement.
{"formula": "Y8PtTe4S3", "space_group": "R-3m", "property": "relaxed structure and formation energy", "method": {"name": "r²SCAN+rVV10", "program": "dft"}, "notes": ["A learned potential took the relaxation's first steps, and DFT finished it. No distortion of lower symmetry was looked for, except any that an order of spins or orbitals brings, so the crystal may be unstable against one.", "The values with spin–orbit coupling rest on a further run, with no atom moved. All the others leave it out.", "The hull is built from a list of measured and predicted phases of these elements, in the same method. Most of those were relaxed by a learned potential and then loosely by DFT, which in a few left the potential's cell as it was.", "In our tests the cohesive energies of 22 transition metals missed by 0.4 eV per atom on average, and a compound carries its elements' errors in proportion.", "The states at the Fermi level are averaged over about 0.1 eV.", "A label such as Y1 counts that element's sites, in the structure's order.", "Our list of phases has no other structure of this formula, so none was compared."], "structure": {"cell": {"a": 8.234, "c": 20.821}, "sites": [["Y", "6c", 0, 0, 0.2642], ["Y", "18h", 0.1649, 0.8351, 0.0705], ["Pt", "3a", 0, 0, 0], ["Te", "3b", 0, 0, 0.5], ["Te", "9d", 0.5, 0, 0.5], ["S", "9e", 0.5, 0, 0]], "relaxed_in": "r²SCAN+rVV10", "before_relaxation": {"source": "a calculated one from the Alexandria database", "space_group": "R-3m", "cell": {"a": 8.276, "c": 20.977}, "sites": [["Y", "6c", 0, 0, 0.2647], ["Y", "18h", 0.1657, 0.8343, 0.0706], ["Pt", "3a", 0, 0, 0], ["Te", "3b", 0, 0, 0.5], ["Te", "9d", 0.5, 0, 0.5], ["S", "9e", 0.5, 0, 0]]}}, "values": {"formation_energy_eV_per_atom": -1.822, "energy_above_hull_meV_per_atom": 34, "cohesive_energy_eV_per_atom": 5.58, "band_gap_eV": 0.0, "states_at_fermi_level_per_eV_per_atom": 0.39, "unenhanced_sommerfeld_coefficient_mJ_per_K2_per_mol_of_atoms": 0.92, "density_g_per_cm3": 6.16, "volume_Å3_per_atom": 25.47, "magnetic_order": "none", "formation_energy_with_spin_orbit_eV_per_atom": -1.818, "band_gap_with_spin_orbit_eV": 0.0, "states_at_fermi_level_with_spin_orbit_per_eV_per_atom": 0.39, "dimensions_of_bonding": 3, "is_polar": false, "nearest_neighbours_Å": {"Y–Pt": 2.77, "Y–S": 2.78, "Y–Te": 3.1}, "neighbours": {"Y1": "3 S at 2.78 Å and 3 Te at 3.13 Å [YS₃Te₃ octahedron, angles 82 to 96°]", "Y2": "1 Pt at 2.77 Å, 2 S at 2.81 Å and 3 Te (2 at 3.10 and 1 at 3.13 Å)", "Pt": "6 Y at 2.77 Å [octahedron, angles 85 to 95°]", "Te1": "6 Y at 3.13 Å", "Te2": "6 Y (4 at 3.10 and 2 at 3.13 Å)", "S": "6 Y (2 at 2.78 and 4 at 2.81 Å)"}, "shortest_distances_of_other_pairs_Å": {"Y–Y": 3.76}, "lowest_mixture_of_other_formulas": [{"formula": "Y2TeS", "space_group": "P6_3/mmc", "share_of_atoms": 0.75, "formation_energy_eV_per_atom": -1.982, "structure_is_by_analogy": true}, {"formula": "Y6PtTe5", "space_group": "C2/m", "share_of_atoms": 0.15, "formation_energy_eV_per_atom": -1.583, "structure_is_from": "Alexandria"}, {"formula": "YPt", "space_group": "Pnma", "share_of_atoms": 0.1, "formation_energy_eV_per_atom": -1.322, "structure_is_from": "the Materials Project"}], "energy_above_that_mixture_meV_per_atom": 34}, "notes_on_the_results": {"notes": ["Through its 3 Te and 3 S, Y1 shares edges with 12 Y, and corners with 6 Y (Y–S/Te–Y 180°). Through its 3 Te and 2 S, Y2 shares edges with 8 Y, and corners with 9 Y (Y–S/Te–Y 82 to 180°). That count leaves out Pt.", "The formation energy is relative to hcp Y (ferromagnetic in r²SCAN+rVV10, unlike the real metal; the moments lower that metal by about 40 meV per Y atom), fcc Pt, trigonal Te and orthorhombic S₈.", "No lower state came from starting with parallel or opposed spins."], "on_the_method": {"known_error": "On compounds with a large volume per atom in our tests, it missed measured formation enthalpies by 0.06 eV per atom and volumes by 1.7% on average. Its competing phases and elements may have used any of our builds. Put on one zero, their energies agreed within 0.13 meV per atom in nine of ten, but about one magnetic run in fifty ended in another state."}}, "run_times": {"relaxation_and_ground_state": ["The learned potential PET-MAD, first guess at the structure, which DFT may not use (16 atoms): 10 s on 4 vCPUs (AMD EPYC).", "r²SCAN+rVV10 single point, 3 runs (16 atoms): from 9 s (98 k-points, light settings) to 25 s (3×3×3 k-mesh, spin-polarised) on 4 vCPUs (AMD EPYC), summing to 49 s.", "r²SCAN+rVV10 single point, 9 runs: from 9 s to 23 s (both of those: 16 atoms, 108 k-points, spin-polarised, light settings) on 16 vCPUs, summing to 2.0 min.", "r²SCAN+rVV10 relaxation (16 atoms, 98 k-points, 6 steps): 11 s on 16 vCPUs (AMD EPYC).", "r²SCAN+rVV10 single point with band energies (16 atoms, 5×5×5 k-mesh, bands at 65 k-points): 10 s on 16 vCPUs (Intel Xeon).", "r²SCAN+rVV10 single point with density of states (16 atoms, 4×4×4 k-mesh, 8×8×8 k-mesh for the density of states): 12 s on 16 vCPUs (AMD EPYC).", "r²SCAN+rVV10+SOC single point with density of states (16 atoms, 4×4×4 k-mesh, 8×8×8 k-mesh for the density of states): 30 s on 16 vCPUs (AMD EPYC).", "Together these used 53 vCPU-minutes."]}}